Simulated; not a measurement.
{"series": "on AlN(10-10), with one NH₂ on each top Al and one H on each top N: first AlL₃ binds at N–H and loses L as HL; and in this step NH₃ replaces the grafted group's L with NH₂, releasing HL", "what_changes": "the ligand L", "about": "These values are gathered from the members' own records, and the series may have further members that aren't given here. A pair of members is compared in the methods that have both. The methods disagree on it if two put it in opposite orders, each by more than any stated margin, and it's otherwise too close to tell if one is within that margin. Signs are counted likewise. A percentage is null where the mean size is within the margin. Agreement between methods doesn't show that they're right.", "quantities": [{"quantity": "the adsorption energy, in eV", "methods_and_checks": ["Plane-wave PAW DFT on slabs in VASP 6.6.1, with no zero-point terms. A learned potential proposed the structures, r²SCAN+rVV10 converged them, and any other method is a single point on those. This sort of step missed our check against measurements. Against 4 measured apparent activation energies, of silanes with silica's OH and of water with Al–CH₃, with zero-point terms added, r²SCAN+rVV10 was off by 0.27 eV on average (31% of their mean size), and too low in 2. On the same structures the error was 0.26 eV (30%) in HSE06-D3(BJ), 0.28 eV (33%) in rev-vdW-DF2, 0.48 eV (56%) in RPBE. Of 5 differences over 0.3 eV between those cases, r²SCAN+rVV10 had the right sign in 3, and was off by 0.45 eV (55%) on average. One reference was measured in supercritical CO₂, and one is our slope through two measured rates. No barrier of a metal precursor, or on a nitride, was checked. As a rough test of energies, one molecule's ligand exchanges in r²SCAN+rVV10 released this share of a whole cycle's measured heat, which includes the film's condensation: 72% for Al₂O₃. These checks, and any counts of repeated searches, are from calculations in our DFT code, another code. On our DFT code's structures for 81 cases, VASP's barriers and energies differed from that code's by a mean 0.016 eV in r²SCAN+rVV10 (1.4% of their mean size), by 0.009 eV or less in HSE06-D3(BJ) and RPBE (under 1%), and by 0.031 eV in rev-vdW-DF2 (3%). In the 38 quickest of 64 cases that were repeated whole, r²SCAN+rVV10's values differed by a median 0.013 eV (1%). But three of those searches ended with another path or site, and had values up to fourfold, or 1.5 eV, apart. RPBE has no dispersion term, so can put a state that dispersion binds, as it does a large adsorbed molecule, far too high. The methods' agreement is therefore also counted without it."], "members": [{"member": "NMe₂", "note": "Its own record lists a doubt. Its path starts with one bond already parted, for which no saddle was located.", "r²SCAN+rVV10": -0.64, "HSE06-D3(BJ)": -0.61, "rev-vdW-DF2": -0.59, "RPBE": -0.13}, {"member": "iBu", "r²SCAN+rVV10": -0.63, "HSE06-D3(BJ)": -0.6, "rev-vdW-DF2": -0.56, "RPBE": -0.04}], "agreement": {"margin": 0.03, "all methods but RPBE": {"on_each_member's_sign": {"agree": 2, "disagree": 0}, "on_each_pair's_order": {"agree": 0, "disagree": 0, "too_close_to_tell": 1}}, "all methods": {"on_each_member's_sign": {"agree": 2, "disagree": 0}, "on_each_pair's_order": {"agree": 0, "disagree": 0, "too_close_to_tell": 1}}, "HSE06-D3(BJ) against r²SCAN+rVV10": {"on_each_member's_sign": {"agree": 2, "disagree": 0}, "on_each_pair's_order": {"agree": 0, "disagree": 0, "too_close_to_tell": 1}, "mean_difference": 0.03, "mean_absolute_difference_as_percent_of_the_mean_size": 4.7, "mean_absolute_difference_in_changes_between_members_as_percent_of_their_mean_size": null}, "rev-vdW-DF2 against r²SCAN+rVV10": {"on_each_member's_sign": {"agree": 2, "disagree": 0}, "on_each_pair's_order": {"agree": 0, "disagree": 0, "too_close_to_tell": 1}, "mean_difference": 0.06, "mean_absolute_difference_as_percent_of_the_mean_size": 9.4, "mean_absolute_difference_in_changes_between_members_as_percent_of_their_mean_size": null}, "RPBE against r²SCAN+rVV10": {"on_each_member's_sign": {"agree": 2, "disagree": 0}, "on_each_pair's_order": {"agree": 0, "disagree": 0, "too_close_to_tell": 1}, "mean_difference": 0.55, "mean_absolute_difference_as_percent_of_the_mean_size": 86.6, "mean_absolute_difference_in_changes_between_members_as_percent_of_their_mean_size": null}}}, {"quantity": "the reaction energy, in eV", "methods_and_checks": ["Plane-wave PAW DFT on slabs in VASP 6.6.1, with no zero-point terms. A learned potential proposed the structures, r²SCAN+rVV10 converged them, and any other method is a single point on those. This sort of step missed our check against measurements. Against 4 measured apparent activation energies, of silanes with silica's OH and of water with Al–CH₃, with zero-point terms added, r²SCAN+rVV10 was off by 0.27 eV on average (31% of their mean size), and too low in 2. On the same structures the error was 0.26 eV (30%) in HSE06-D3(BJ), 0.28 eV (33%) in rev-vdW-DF2, 0.48 eV (56%) in RPBE. Of 5 differences over 0.3 eV between those cases, r²SCAN+rVV10 had the right sign in 3, and was off by 0.45 eV (55%) on average. One reference was measured in supercritical CO₂, and one is our slope through two measured rates. No barrier of a metal precursor, or on a nitride, was checked. As a rough test of energies, one molecule's ligand exchanges in r²SCAN+rVV10 released this share of a whole cycle's measured heat, which includes the film's condensation: 72% for Al₂O₃. These checks, and any counts of repeated searches, are from calculations in our DFT code, another code. On our DFT code's structures for 81 cases, VASP's barriers and energies differed from that code's by a mean 0.016 eV in r²SCAN+rVV10 (1.4% of their mean size), by 0.009 eV or less in HSE06-D3(BJ) and RPBE (under 1%), and by 0.031 eV in rev-vdW-DF2 (3%). In the 38 quickest of 64 cases that were repeated whole, r²SCAN+rVV10's values differed by a median 0.013 eV (1%). But three of those searches ended with another path or site, and had values up to fourfold, or 1.5 eV, apart. RPBE has no dispersion term, so can put a state that dispersion binds, as it does a large adsorbed molecule, far too high. The methods' agreement is therefore also counted without it."], "members": [{"member": "NMe₂", "note": "Its own record lists a doubt.", "r²SCAN+rVV10": -0.06, "HSE06-D3(BJ)": -0.05, "rev-vdW-DF2": -0.05, "RPBE": -0.47}, {"member": "iBu", "r²SCAN+rVV10": -0.78, "HSE06-D3(BJ)": -0.69, "rev-vdW-DF2": -0.72, "RPBE": -1.02}], "agreement": {"margin": 0.03, "all methods but RPBE": {"on_each_member's_sign": {"agree": 2, "disagree": 0}, "on_each_pair's_order": {"agree": 1, "disagree": 0}}, "all methods": {"on_each_member's_sign": {"agree": 2, "disagree": 0}, "on_each_pair's_order": {"agree": 1, "disagree": 0}}, "HSE06-D3(BJ) against r²SCAN+rVV10": {"on_each_member's_sign": {"agree": 2, "disagree": 0}, "on_each_pair's_order": {"agree": 1, "disagree": 0}, "mean_difference": 0.05, "mean_absolute_difference_as_percent_of_the_mean_size": 11.9, "mean_absolute_difference_in_changes_between_members_as_percent_of_their_mean_size": 11.1}, "rev-vdW-DF2 against r²SCAN+rVV10": {"on_each_member's_sign": {"agree": 2, "disagree": 0}, "on_each_pair's_order": {"agree": 1, "disagree": 0}, "mean_difference": 0.035, "mean_absolute_difference_as_percent_of_the_mean_size": 8.3, "mean_absolute_difference_in_changes_between_members_as_percent_of_their_mean_size": 6.9}, "RPBE against r²SCAN+rVV10": {"on_each_member's_sign": {"agree": 2, "disagree": 0}, "on_each_pair's_order": {"agree": 1, "disagree": 0}, "mean_difference": -0.325, "mean_absolute_difference_as_percent_of_the_mean_size": 77.4, "mean_absolute_difference_in_changes_between_members_as_percent_of_their_mean_size": 23.6}}}]}